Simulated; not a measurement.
{"formula": "LaLuO3", "space_group": "Pnma", "property": "point defect", "of": {"defect": "Zr on La's site"}, "method": {"name": "r²SCAN supercell at one k-point, searched from several starting structures in PBEsol, corrected for its size, and set against HSE06's band edges", "program": "VASP 6.6.1, with our DFT code for the band edges and the permittivity, and pydefect 0.10.1 for the correction", "known_error": "Twenty donors' levels were 0.15 eV from measured ones on average, but the seven deeper than 0.1 eV were 0.4 off and the worst 1.4; formation energies were 0.5 eV off for Schottky and Frenkel pairs, nearly all in halides, and a like calculation of neutral oxygen vacancies was 0.8 eV off."}, "notes": ["Charges from +1 to −3 were calculated, in a supercell of 80 atoms whose images lie 11.6 Å apart. There, at one mean-value k-point, away from Γ, VASP relaxed 21 defect structures with PBEsol, and then, with r²SCAN, the best at each charge that the defect held. A relaxation stops, often at its first step in the second functional, once it is predicted to gain under 4 meV more in the first or 8 meV in the second, and that gain is counted. One that runs out of steps may have up to 50 meV left. The size correction (after Kumagai and Oba) uses a static permittivity of 27 to 39 by axis.", "The remaining notes are on the crystal's structure and ground state.", "The gap in r²SCAN is typically 20 to 30% too narrow, by our tests."], "caution": "Some of these results are doubtful; see the notes after them.", "values": {"host_band_gap_eV": 6.36, "stable_charges": null, "transition_levels": [{"charges": "+1/0", "above_valence_band_eV": 4.79, "below_conduction_band_eV": 1.58}, {"charges": "0/-1", "above_valence_band_eV": null, "below_conduction_band_eV": null}, {"charges": "-1/-2", "above_valence_band_eV": null, "below_conduction_band_eV": null}, {"charges": "-2/-3", "above_valence_band_eV": 5.59, "below_conduction_band_eV": 0.77}], "formation_energy_with_fermi_level_at_valence_band_top_eV": {"+1": -2.75, "0": 2.04, "-1": null, "-2": 12.29, "-3": 17.88}, "formation_energy_with_fermi_level_in_mid_gap_eV": 0.43, "growth_for_these_energies": {"favours_the_defect": "most", "chemical_potentials_from_elements_at_0_K_eV": {"Zr": -0.1, "La": -0.62}, "in_equilibrium_with": ["solid Lu₂O₃ from the Materials Project", "solid Zr₃O from the Materials Project", "solid La₂Zr₂O₇ from the Materials Project"]}, "unpaired_electrons": {"+1": 0, "0": 1, "-1": 0, "-2": 1, "-3": null}, "capture_of_a_carrier": {"charge_before": 0, "captures": "hole", "zero_phonon_line_eV": 4.79, "relaxation_energy_eV": 1.15, "mean_phonon_energy_meV": 55, "huang_rhys_factor": 20.7, "classical_barrier_to_nonradiative_capture_eV": 2.88, "emission_peak_if_radiative_eV": 3.64, "emission_width_at_300_K_eV": 0.67}}, "structure": {"cell": {"a": 6.009, "b": 8.373, "c": 5.818}, "sites": [["La", "4c", 0.0491, 0.25, 0.4856], ["Lu", "4a", 0, 0, 0], ["O", "4c", 0.4498, 0.25, 0.62], ["O", "8d", 0.1963, 0.5637, 0.6947]], "relaxed_in": "r²SCAN", "starting_structure": "a calculated one from the Materials Project"}, "ground_state": {"method": "r²SCAN", "program": "our DFT code", "energy_above_hull_meV_per_atom": 0, "magnetic_order": "none"}, "notes_on_the_results": {"notes": ["Aligned by the mean electrostatic potential, HSE06's valence-band top lies 0.96 eV below r²SCAN's, and its conduction-band bottom 0.70 eV above r²SCAN's, whose gap is 4.70 eV with the supercell's settings. Unless it is said below, a deep level stays put while those edges move, so its depth changes by that edge's shift.", "At a charge of +1, it has 6 O at 2.06 to 2.30 Å, where La had 6 O at 2.37 to 2.76 Å (of which 1 O is now 3.46 Å away), and lies 0.4 Å off the site. At a charge of 0, with one unpaired electron and 81% of the atoms' spin on one Zr, it has 6 O at 2.10 to 2.46 Å, where La had 6 O at 2.37 to 2.76 Å (of which 1 O is now 3.60 Å away), and lies 0.4 Å off the site. At a charge of −2, with one unpaired electron and 68% of the atoms' spin on one Zr, it has 3 O at 2.06 to 2.10 Å, where La had 6 O at 2.37 to 2.76 Å (of which 3 O are now 3.87 to 3.91 Å away), and lies 0.7 Å off the site, and 3 O atoms have moved 0.7 to 0.8 Å away from the defect's site. At a charge of −3, it has 3 O at 2.07 to 2.13 Å, where La had 6 O at 2.37 to 2.76 Å (of which 3 O are now 3.77 to 4.05 Å away), and lies 0.7 Å off the site, and 2 O atoms have moved 0.8 Å away from the defect's site.", "At a charge of 0 the defect can capture a hole from the valence-band top, which frees 4.79 eV. The atoms then move, by 3.3 amu^½ Å in mass-weighted distance, and give 1.15 eV to phonons, so the emission peaks at 3.64 eV. Of that relaxation, 0.37 eV is the correction for the cell's size, mostly for the ions' polarisation beyond it. The motion and its forces are only those within the cell. By the forces that set off that motion, the phonons' mean energy is 55 meV, and so the Huang–Rhys factor is 21. That makes the band 0.59 eV wide at half its height in the cold, and 0.67 eV at 300 K. The two states' parabolas cross 2.9 eV up, which is the classical barrier to capture without light. Any error in HSE06's gap passes into these energies. Stiff modes rule the phonons' mean energy, so the Huang–Rhys factor is a lower bound. In our tests in GaN, this method's emission peaks were 0.15 to 0.9 eV too low.", "Where Zr has a partly filled d or f shell, its levels are less sure, since r²SCAN misplaces such a shell. The spin isn't settled, since with two unpaired electrons the charge of −3 lies only about 0.12 eV higher than with none. Much of the conduction-band bottom lies on La, whose 4f levels r²SCAN misplaces, so the defect's levels are less sure than usual.", "The closed shell at a charge of −1 came out unstable beside a stable open one, from whose structure it wasn't started. So a lower form or spin of it may have been missed, and its energy and levels aren't settled.", "These numbers aren't settled, and are only for information. The charges that came out stable are +1, 0, −2 and −3. With the Fermi level at the valence-band top, the formation energy came out at 7.38 eV at a charge of −1. Counted from the valence-band top, the runs put the level (0/−2) at 5.13 eV.", "O₂ is taken as no richer than at 1000 K and 1 bar, and all else is at 0 K. With the Fermi level less than 2.75 eV above the valence-band top, or less than 0.40 eV below the conduction-band bottom, its energy is below zero, so it would form until it had pushed the Fermi level back.", "Its structure at a charge of −1 isn't described here, and may differ by bonds that are broken or made. Each charge's spin was chosen at a k-point that splits degenerate levels, and in PBEsol unless another came close there, so a higher one may be the true one. Only the nearest neighbours are listed, so longer bonds may be left out. HSE06 often makes so wide a gap too narrow, by a few tenths of an eV or, in the widest, by over 2 eV, so levels may lie further from one edge or both than is given, and one just inside the true gap may be missed. The edges' error also passes into the formation energies of charged states, and of those with a shallow or localised carrier."]}, "run_times": {"this_property": ["Our DFT code, r²SCAN single point (20 atoms, 36 k-points): 9 s on 4 vCPUs (Intel Xeon 6975P-C).", "Our DFT code, HSE06 single point with band energies (20 atoms, 24 k-points, bands at 1 k-point): 79 s on 16 vCPUs (AMD EPYC).", "Our DFT code, r²SCAN single point with band energies (20 atoms, 64 k-points, bands at 4 k-points): 56 s on 4 vCPUs (Intel Xeon).", "Our DFT code, r²SCAN DFPT Γ-point phonons, permittivity and Born charges with their ground state (20 atoms, 36 k-points, further k-points of its own for the field's response): 2.8 min on 4 vCPUs (Intel Xeon 6975P-C).", "pydefect, finite-size charge corrections, 24 runs: 2 to 6 s each on 4 vCPUs, summing to 67 s.", "Its runs, timed or not, include those on the perfect crystal, and any on an element, but not those behind its hull of competing phases."]}}